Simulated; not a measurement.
{"formula": "Cu2In", "space_group": "P6_3/mmc", "property": "plasma frequency and Fermi velocity", "method": {"name": "r²SCAN", "program": "The DFT code and BoltzTraP2 26.3.1", "known_error": "In our tests on 28 metals, its plasma frequencies missed the measured ones by 13% in the median and were mostly too high, most of all in the magnets Fe and FeSn, at 1.7 and 2.6 times the measured."}, "notes": ["BoltzTraP2 interpolated the bands from 189 irreducible k-points. The sums over the Fermi surface are at 300 K, without spin–orbit coupling. The plasma frequency is Drude's, unscreened. All electrons are taken to have one mean free path λ, which isn't calculated. Correlations that make electrons heavier are left out.", "The remaining notes are on the crystal's structure and ground state.", "A real form can lie above another if it is made at high pressure or temperature. DFT can also misrank two forms, as r²SCAN puts rutile above anatase, and hcp Co above bcc."], "caution": "The crystal's structure or ground state is in some doubt; see the notes after the results.", "structure": {"cell": {"a": 4.405, "c": 5.31}, "sites": [["Cu", "2a", 0, 0, 0], ["Cu", "2c", "1/3", "2/3", 0.25], ["In", "2d", "1/3", "2/3", 0.75]], "relaxed_in": "r²SCAN", "starting_structure": "a calculated one from the Materials Project"}, "values": {"plasma_frequency_eV": 7.41, "rms_fermi_velocity_1e5_m_per_s": 13.4, "resistivity_times_mean_free_path_1e-16_ohm_m2": 12.1, "lowest_plasma_frequency_eV": 6.16, "highest_plasma_frequency_eV": 7.96, "resistivity_times_mean_free_path_along_best_axis_1e-16_ohm_m2": 10.6, "resistivity_times_mean_free_path_along_worst_axis_1e-16_ohm_m2": 17.1}, "ground_state": {"method": "r²SCAN", "program": "dft", "energy_above_hull_meV_per_atom": 104, "magnetic_order": "none"}, "notes_on_the_results": {"notes": ["The plasma frequency is 7.96 eV in the ab plane and 6.16 along c, with a root mean square of 7.41.", "The resistivity times λ is 10.6 × 10⁻¹⁶ Ω m² in the ab plane and 17.1 along c, with a harmonic mean of 12.1.", "The remaining notes are on the crystal's structure and ground state.", "Another structure of this formula, one from Alexandria in space group Fd-3m, lies 102 meV per atom below the crystal."]}, "run_times": {"this_property": ["r²SCAN single point with band energies, 3 runs (6 atoms, 648 k-points): from 11 s (bands at 80 k-points) to 27 s (bands at 320 k-points) on 4 vCPUs, summing to 53 s.", "BoltzTraP2, band interpolation and Boltzmann transport, 2 runs (6 atoms): 10 s (4 bands, 80 irreducible k-points) and 11 s (5 bands, 189 irreducible k-points) on 4 vCPUs (Intel Xeon).", "Together these used 4.9 vCPU-minutes."]}}